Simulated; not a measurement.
{"formula": "Pb2V2O5(SeO3)2", "space_group": "P-1", "property": "relaxed structure and ground state", "method": {"name": "PBE0", "program": "dft", "in_general": "The crystal is relaxed with density functional theory in a plane-wave PAW code, using PBE0, a hybrid functional with a quarter of exact exchange, with spin. DFT starts from a learned potential's guess (PET-MAD or PET-OMat) where that lies near the starting structure, and from the starting structure too where the guess goes far. A few collinear magnetic orders are tried wherever a moment survives, and the relaxation keeps the starting symmetry unless such an order lowers it. All this is at 0 K, for perfectly ordered crystals, without zero-point energy, spin–orbit coupling, a Hubbard U or long-range dispersion forces. Here r²SCAN relaxes each crystal first and searches its magnetic orders. PBE0 then relaxes it again on a coarser k-mesh, and its energy is corrected to the usual mesh by the change that r²SCAN shows between the two. In HSE06, where we tested it, that leaves an error of about 2 meV per atom in an insulator, and up to 20 in a metal. Where both functionals give a crystal no moments and a gap of over 0.15 eV, and r²SCAN shows that the coarser mesh displaces its structure, that is corrected in the same way.", "caveats": ["Here k is in the reciprocal axes of the conventional cell. PBE0 is meant for wide gaps. In our tests, those that it put under 5 eV were 0.5 eV too wide on average, though ZnO's and AgCl's were a little too narrow.", "Spin–orbit coupling, which is left out, may narrow this gap. In our tests on 186 insulators with lead, pooled over methods from PBE and r²SCAN to hybrids and G₀W₀, it took 0.3 eV off the gap in the median, and up to 1.4."]}, "values": {"volume_Å3_per_atom": 14.4, "density_g_per_cm3": 5.77, "band_gap_eV": 4.57, "least_direct_gap_eV": 4.61, "magnetic_order": "none"}, "structure": {"cell": {"a": 6.919, "b": 7.227, "c": 9.95, "alpha": 97.27, "beta": 93.65, "gamma": 95.79}, "sites": [["Pb", "2i", 0.1305, 0.4497, 0.2452], ["Pb", "2i", 0.1809, 0.1452, 0.8835], ["V", "2i", 0.3292, 0.9419, 0.25], ["V", "2i", 0.3419, 0.8381, 0.5502], ["Se", "2i", 0.3335, 0.6614, 0.9557], ["Se", "2i", 0.3438, 0.4044, 0.5984], ["O", "2i", 0.1215, 0.7479, 0.9242], ["O", "2i", 0.125, 0.7382, 0.5341], ["O", "2i", 0.1333, 0.7824, 0.2273], ["O", "2i", 0.2358, 0.3932, 0.7434], ["O", "2i", 0.2556, 0.1169, 0.1828], ["O", "2i", 0.2641, 0.471, 0.0346], ["O", "2i", 0.3326, 0.018, 0.4335], ["O", "2i", 0.3715, 0.9754, 0.7051], ["O", "2i", 0.4468, 0.6971, 0.3739], ["O", "2i", 0.4464, 0.8166, 0.0928], ["O", "2i", 0.4582, 0.6304, 0.6252]], "relaxed_in": "PBE0", "starting_structure": "a measured one from the Crystallography Open Database", "before_relaxation": {"space_group": "P-1", "cell": {"a": 6.832, "b": 7.181, "c": 9.857, "alpha": 96.03, "beta": 93.66, "gamma": 95.45}, "sites": [["Pb", "2i", 0.1366, 0.4492, 0.2531], ["Pb", "2i", 0.1778, 0.1435, 0.8967], ["V", "2i", 0.3343, 0.9421, 0.2479], ["V", "2i", 0.3427, 0.8411, 0.5517], ["Se", "2i", 0.3335, 0.6621, 0.953], ["Se", "2i", 0.3416, 0.403, 0.6021], ["O", "2i", 0.1173, 0.7511, 0.9223], ["O", "2i", 0.1202, 0.7345, 0.5298], ["O", "2i", 0.1332, 0.785, 0.2276], ["O", "2i", 0.2287, 0.3922, 0.7468], ["O", "2i", 0.2608, 0.1207, 0.175], ["O", "2i", 0.2685, 0.4733, 0.0389], ["O", "2i", 0.3345, 0.0283, 0.4327], ["O", "2i", 0.3615, 0.972, 0.7088], ["O", "2i", 0.4472, 0.7025, 0.3676], ["O", "2i", 0.451, 0.8193, 0.0872], ["O", "2i", 0.4632, 0.6279, 0.6275]]}}, "measured": ["Measured at an unlisted temperature: a = 6.832 Å, b = 7.181 Å, c = 9.857 Å, α = 96.03°, β = 93.66° and γ = 95.45° (Li et al., Inorganic Chemistry, 2010; COD 4315913). The relaxed volume is 2.5% larger. In the measured cell, the relaxed fractional coordinates put every atom within 0.14 Å of its measured place."], "notes_on_the_results": {"notes": ["Relaxed Pb₂V₂O₅(SeO₃)₂: space group P-1, 34 atoms in the primitive cell, 14.40 Å³ per atom, 5.77 g/cm³", "Neighbours: Pb1 has 6 O at 2.36 to 2.88 Å [2 more O at 3.19 to 3.25 Å]. Pb2 has 8 O (5 at 2.42 to 2.62 and 3 at 2.94 to 3.03 Å) [1 more O at 3.38 Å]. V1 has 6 O (5 at 1.61 to 2.10 and 1 at 2.45 Å) [VO₆ octahedron, uneven bonds, angles 71 to 104°]. V2 has 6 O at 1.59 to 2.37 Å [VO₆ octahedron, uneven bonds, angles 75 to 107°]. Se1 and Se2 have 3 O at 1.67 to 1.74 Å [SeO₃ trigonal pyramid]. O1 has 1 Se at 1.68 Å and 3 Pb (1 at 2.54, 1 at 2.94 and 1 at 3.02 Å). O2 has 1 V at 1.59 Å. O3 has 1 V at 1.67 Å and 2 Pb at 2.43 and 2.51 Å. O4 has 1 Se at 1.67 Å and 2 Pb at 2.42 and 2.88 Å. O5 has 1 V at 1.61 Å and 1 Pb at 2.65 Å (V–O–Pb 142°). O6 has 1 Se at 1.71 Å and 2 Pb at 2.36 and 2.62 Å. O7 has 3 V (1 at 1.84, 1 at 1.85 and 1 at 2.37 Å, the nearest two 118° apart). O8 has 2 V at 1.71 and 2.10 Å (108° apart) and 1 Pb at 2.54 Å. O9 has 1 Se at 1.71 Å, 2 V at 2.12 and 2.45 Å and 1 Pb at 2.81 Å. O10 has 1 Se at 1.74 Å, 1 V at 1.97 Å (Se–O–V 129°) and 1 Pb at 2.56 Å. O11 has 1 Se at 1.72 Å and 1 V at 1.98 Å (Se–O–V 122°). The shortest V–V distance is 3.09 Å and Pb–V 3.66 Å.", "Formation energy: −1.579 eV per atom, from fcc Pb (space group Fm-3m), bcc V (space group Im-3m), trigonal Se (space group P3_121) and O₂ molecules.", "Magnetism: no moments.", "r²SCAN had relaxed the crystal to 14.12 Å³ per atom.", "Band gap (PBE0): 4.57 eV, indirect, from a point near k = (0.35, 0.11, −0.44) to a point near k = (−0.44, 0.37, 0.34). The least direct gap is 4.61 eV, at a point near k = (0.43, 0.31, −0.59). Spin–orbit coupling, which is left out, may narrow this gap. In our tests on 186 insulators with lead, pooled over methods from PBE and r²SCAN to hybrids and G₀W₀, it took 0.3 eV off the gap in the median, and up to 1.4. On this structure r²SCAN's gap is 2.78 eV, and its least direct gap is 2.82 eV. Here k is in the reciprocal axes of the conventional cell. PBE0 is meant for wide gaps. In our tests, those that it put under 5 eV were 0.5 eV too wide on average, though ZnO's and AgCl's were a little too narrow."]}, "run_times": {"this_calculation": ["The learned potential PET-OMat, first guess at the structure, which DFT may not use (34 atoms): 12 s on 4 vCPUs (AMD EPYC).", "r²SCAN single point, 3 runs (34 atoms): from 21 s (24 k-points, spin-polarised) to 67 s (96 k-points) on 16 vCPUs, summing to 2.0 min.", "r²SCAN single point (34 atoms, 12 k-points): 14 s on 4 vCPUs (AMD EPYC).", "r²SCAN relaxation (34 atoms, 24 k-points, 9 steps): 19 s on 16 vCPUs (AMD EPYC).", "PBE0 relaxation (34 atoms, 12 k-points, 10 steps): 3.8 min on 16 vCPUs (AMD EPYC).", "r²SCAN single point with band energies, 3 runs (34 atoms, 24 k-points): from 20 s (bands at 92 k-points) to 28 s (bands at 30 k-points) on 16 vCPUs (AMD EPYC), summing to 70 s.", "PBE0 single point with band energies (34 atoms, 24 k-points, bands at 3 k-points): 43 s on 32 vCPUs (AMD EPYC).", "Together these used 2.3 vCPU-hours."]}}